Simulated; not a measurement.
{"formula": "V8Pt", "space_group": "I4/mmm", "property": "Bader charges", "method": {"name": "r²SCAN, with Bader's analysis of the density", "program": "our DFT code", "known_error": "In our tests on over 100 crystals, our DFT code's and VASP's mean charges of an element differed by 0.01 e in the median, and by about 0.3 e at most, in perchlorates, where our DFT code's match a calculation with all the electrons."}, "notes": ["Sites are numbered by element in the order of the structure's list, and are given only where an element's atoms differ by 0.05 e or more.", "A Bader charge is not an oxidation state: in a salt it's usually smaller, and in an alloy it also counts how the atoms share the space.", "Our own script averages the atoms' charges, and gives any maximum of the density on a bond between two like atoms of a non-metal or metalloid to those atoms.", "Electrons between the atoms, as in an electride, count as an atom's unless the density has a maximum there.", "The values leave out spin–orbit coupling."], "values": {"mean_charges_e": {"V": 0.23, "Pt": -1.83}, "charges_of_unlike_sites_e": {"V1": 0.26, "V2": 0.2}, "mean_basin_volumes_Å3": {"V": 12.4, "Pt": 21.1}}, "structure": {"cell": {"a": 8.892, "c": 3.046}, "sites": [["V", "8h", 0.3289, 0.3289, 0], ["V", "8i", 0.334, 0, 0], ["Pt", "2a", 0, 0, 0]], "relaxed_in": "r²SCAN", "starting_structure": "a calculated one from the Alexandria database"}, "ground_state": {"method": "r²SCAN", "program": "our DFT code", "energy_above_hull_meV_per_atom": 24, "magnetic_order": "none"}, "run_times": {"this_property": ["Our DFT code, r²SCAN single point with Bader charges (9 atoms, 768 k-points): 24 s on 4 vCPUs (AMD EPYC)."]}}